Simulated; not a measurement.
{"formula": "CsVHP3O10", "space_group": "C2/c", "property": "band gap", "method": {"name": "HSE06, without phonons or spin–orbit coupling", "program": "dft", "known_error": "In our tests on seven magnetic oxides of Ti or V, HSE06's gap was 0.9 to 2.2 eV wider than the measured one."}, "notes": ["Excitations within a partly filled d shell can absorb light far below this gap.", "Coordinates of k are in the reciprocal axes of the conventional cell.", "The remaining notes are on the crystal's structure and ground state.", "r²SCAN+U can choose the wrong magnetic order, or give one to a crystal that really has none."], "structure": {"cell": {"a": 12.144, "b": 8.787, "c": 9.018, "beta": 110.63}, "sites": [["Cs", "4e", 0, 0.0599, 0.25], ["V", "4c", 0.25, 0.25, 0], ["H", "4d", 0.25, 0.25, 0.5], ["P", "4e", 0, 0.6247, 0.25], ["P", "8f", 0.2068, 0.4395, 0.301], ["O", "8f", 0.0718, 0.287, 0.8933], ["O", "8f", 0.0827, 0.4854, 0.6955], ["O", "8f", 0.1753, 0.3197, 0.401], ["O", "8f", 0.2138, 0.065, 0.1013], ["O", "8f", 0.2407, 0.125, 0.8139]], "relaxed_in": "r²SCAN+U (U = 1 eV on V)", "starting_structure": "a calculated one from the Materials Project"}, "values": {"band_gap_eV": 3.46, "gap_type": "indirect, but nearly direct", "valence_top_at": "zone-boundary point k = (1, 0, −0.5)", "conduction_bottom_at": "zone-boundary point k = (1, 0, 0)", "least_direct_gap_eV": 3.47, "least_direct_gap_at": "zone-boundary point k = (1, 0, 0)", "sizes_of_the_largest_moments_within_atomic_spheres_μB": {"V": 1.56}}, "ground_state": {"method": "r²SCAN+U", "program": "dft", "energy_above_hull_meV_per_atom": 0, "band_gap_eV": 1.83, "magnetic_order": "antiferromagnetic"}, "run_times": {"this_property": ["HSE06 single point with band energies (32 atoms, 18 k-points, bands at 4 k-points, spin-polarised): 96 s on 16 vCPUs (AMD EPYC)."]}}